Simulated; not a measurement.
{"material": "amorphous Al₀.₇Ta₀.₃O₁.₈ on GaN", "family": "amorphous insulators on GaN and silicon carbide", "design": {"channel": "GaN", "host": "Al", "guest": "Ta", "share": 0.3, "nitrogen": 0}, "what": "one cell of amorphous Al₀.₇Ta₀.₃O₁.₈", "formula": "Al28Ta12O72", "method": "Quenched from the melt with the learned potential PET-MAD, which also gave the vibrations, and relaxed with its cell in r²SCAN (our DFT code). The gap with vibrations is from one snapshot, so its difference from the gap at rest is noisy. A gap is at Γ. It passes over one filled level for every 20 anions, and up to as many empty ones that are spread over fewer than ten atoms. The number of empty levels that are passed over is 4 in r²SCAN, 3 in HSE06, and in dielectric-dependent PBE0 3 at rest and 4 in the snapshot. So those four gaps may not all end on the same level. With 3 empty levels passed over in each, and the same filled ones, the gaps would be 4.38, 5.57, 7.01 and 6.67 eV. Our DFT code is version 0.2.0, and VASP is version 6.6.1, in our patched build r10. PET-MAD gives forces in two ways, as the gradient of its energy and by a quicker direct prediction, which needn't agree with it. This cell was quenched with the gradient, and the glasses in the method's own check against measurements with the direct forces. The optical permittivity is from r²SCAN in VASP.", "check_against_measurements": {"summary": "Barriers for holes were compared with 18 photoemission values from three groups, mostly of simple oxides on GaN. A change of insulator within one group's values was 0.63 eV off, against 1.03 eV for predicting no change, but among the metal oxides alone it was hardly better than predicting no change. Barriers for electrons failed the same check (1.6 eV off, no better than no change), and oxynitrides, the interface's own dipole and the other properties are unchecked.", "properties": {"barrier for holes": {"bar": "missed, with an error in a change of 0.63 eV, where 0.5 was allowed and predicting no change gives 1.03", "least_change_taken_as_resolved": "0.65 eV"}}, "failed": {"barrier for electrons": "an error in a change of 1.63 eV, against a bar of 0.50 and 1.60 for predicting no change"}}, "known_limit": "Against 12 measured cases on GaN and SiC, ten of this method's conduction edges were within about 0.8 eV, as often high as low. MgO's was about 3 eV too low, and that of an oxide of Al and Ti 1.5 eV too high. So a change in the barrier for electrons between insulators was no better than predicting none.", "caveats": ["By our own rule, a cell is partly crystallised if its cations' strongest Bragg peak is over half a perfect crystal's. Glassy ones have 0.15 to 0.4 of it, and some lie between.", "The hybrid's gaps of these glasses can miss those of real films by about 2 eV either way. Silica's is 9.9 eV against a measured 8.9 (Afanas'ev and Stesmans, 2000), and MgO's barriers on GaN are 2.3 eV for holes and 0.1 for electrons, against a measured 1.2 and 2.8 (Supardan and colleagues, 2019)."], "quench_ps": 14.1, "partly_crystallised": false, "density_g_cm3": 4.67, "optical_permittivity_zz": 3.17, "gap_ev": {"r2scan": 4.639, "hse06": 5.574, "dielectric_dependent_pbe0": 7.006, "dielectric_dependent_pbe0_with_vibrations": 6.935}, "cations": {"Al": {"anions_around": 4.5, "median_bond_angstrom": 1.801}, "Ta": {"anions_around": 5.667, "median_bond_angstrom": 1.956}}, "largest_force_left_ev_angstrom": 0.03, "structure_from_learned_potential": {"lattice_angstrom": [[11.323, 0.0, 0.0], [0.0, 11.323, 0.0], [0.0, 0.0, 11.323]], "sites_fractional": [["O", 0.0869, 0.2031, 0.6463], ["O", 0.3151, 0.7483, 0.1685], ["O", 0.5115, 0.2525, 0.6549], ["Al", 0.5785, 0.115, 0.6269], ["O", 0.2187, 0.227, 0.8454], ["Ta", 0.9464, 0.2946, 0.1262], ["Al", 0.8711, 0.9144, 0.7635], ["O", 0.9556, 0.7279, 0.5276], ["Ta", 0.2241, 0.2178, 0.2559], ["O", 0.5152, 0.4525, 0.7307], ["O", 0.6167, 0.0681, 0.0789], ["O", 0.3898, 0.8277, 0.5853], ["O", 0.7654, 0.6808, 0.4437], ["O", 0.4254, 0.9132, 0.3447], ["O", 0.396, 0.514, 0.104], ["Ta", 0.6155, 0.5811, 0.4453], ["Al", 0.4647, 0.1126, 0.1063], ["Ta", 0.5965, 0.9809, 0.3657], ["O", 0.939, 0.9667, 0.634], ["Ta", 0.8994, 0.8019, 0.0899], ["O", 0.2248, 0.5746, 0.7407], ["Al", 0.4392, 0.9902, 0.866], ["Al", 0.336, 0.9047, 0.2148], ["Al", 0.3962, 0.7924, 0.4382], ["O", 0.0058, 0.0893, 0.8913], ["O", 0.9281, 0.821, 0.8829], ["O", 0.8984, 0.261, 0.7289], ["O", 0.4666, 0.6826, 0.7366], ["Al", 0.3925, 0.9741, 0.633], ["O", 0.4383, 0.9477, 0.1089], ["O", 0.2914, 0.3548, 0.5974], ["O", 0.052, 0.7506, 0.341], ["Al", 0.0441, 0.565, 0.0732], ["O", 0.696, 0.4999, 0.3203], ["O", 0.3982, 0.1111, 0.9612], ["O", 0.6665, 0.6049, 0.6092], ["Ta", 0.8599, 0.6665, 0.8399], ["O", 0.5375, 0.2606, 0.1317], ["Al", 0.7769, 0.1686, 0.7612], ["O", 0.7317, 0.111, 0.6223], ["O", 0.146, 0.5635, 0.2179], ["Al", 0.0975, 0.4609, 0.3649], ["O", 0.6886, 0.613, 0.8521], ["O", 0.5075, 0.6914, 0.4017], ["O", 0.1769, 0.7758, 0.6483], ["Ta", 0.8382, 0.414, 0.3471], ["Al", 0.2522, 0.4577, 0.1403], ["Al", 0.5845, 0.5888, 0.7383], ["Al", 0.3961, 0.6708, 0.0595], ["O", 0.0506, 0.7235, 0.1015], ["O", 0.7368, 0.9427, 0.4469], ["O", 0.5485, 0.8945, 0.9145], ["Ta", 0.8774, 0.0256, 0.4942], ["O", 0.4441, 0.3394, 0.9217], ["Al", 0.4459, 0.3827, 0.6028], ["Al", 0.222, 0.2038, 0.568], ["O", 0.9715, 0.9836, 0.3634], ["O", 0.8329, 0.1672, 0.0706], ["O", 0.913, 0.1805, 0.4775], ["O", 0.6257, 0.8747, 0.2391], ["O", 0.1668, 0.5638, 0.4973], ["O", 0.001, 0.3454, 0.289], ["O", 0.0191, 0.2981, 0.9789], ["O", 0.7957, 0.7857, 0.7133], ["Al", 0.9566, 0.2908, 0.5787], ["Al", 0.6858, 0.1917, 0.1581], ["O", 0.1728, 0.4991, 0.0054], ["O", 0.9309, 0.4607, 0.1103], ["O", 0.8274, 0.3797, 0.502], ["O", 0.2039, 0.1867, 0.4118], ["O", 0.5029, 0.0336, 0.7334], ["Ta", 0.0565, 0.2279, 0.8177], ["O", 0.3303, 0.9051, 0.7916], ["Al", 0.131, 0.5187, 0.8551], ["O", 0.3222, 0.7007, 0.9232], ["Ta", 0.1256, 0.7232, 0.5036], ["O", 0.9682, 0.9613, 0.1014], ["O", 0.6395, 0.1201, 0.2972], ["Ta", 0.3174, 0.7372, 0.7605], ["O", 0.2958, 0.0827, 0.6079], ["O", 0.0669, 0.386, 0.5141], ["O", 0.0782, 0.1553, 0.1884], ["O", 0.2754, 0.3015, 0.0922], ["Al", 0.3218, 0.2467, 0.9514], ["O", 0.2335, 0.3857, 0.2908], ["O", 0.0885, 0.4055, 0.7593], ["Al", 0.5017, 0.3964, 0.0612], ["O", 0.6313, 0.4682, 0.0413], ["Al", 0.9044, 0.7015, 0.3695], ["O", 0.7718, 0.91, 0.0325], ["O", 0.6712, 0.2454, 0.8376], ["O", 0.5123, 0.4586, 0.4878], ["O", 0.7887, 0.2993, 0.225], ["O", 0.8082, 0.6695, 0.0212], ["Al", 0.88, 0.0422, 0.9827], ["Al", 0.1664, 0.7361, 0.2328], ["Al", 0.8156, 0.6806, 0.5957], ["Al", 0.1671, 0.4543, 0.6253], ["O", 0.2536, 0.7565, 0.393], ["Al", 0.0502, 0.0004, 0.2303], ["O", 0.9466, 0.546, 0.3565], ["O", 0.887, 0.584, 0.7021], ["O", 0.553, 0.7112, 0.0596], ["O", 0.8502, 0.7696, 0.2373], ["O", 0.8036, 0.0328, 0.8396], ["Ta", 0.6046, 0.895, 0.0681], ["Al", 0.5453, 0.3156, 0.802], ["O", 0.3508, 0.1183, 0.2193], ["O", 0.5178, 0.0302, 0.5121], ["Al", 0.6622, 0.6092, 0.0104], ["O", 0.1802, 0.9157, 0.2235], ["O", 0.9989, 0.59, 0.9094]]}, "structure_after_r2scan": {"lattice_angstrom": [[11.289, -0.064, 0.122], [-0.064, 11.497, -0.083], [0.122, -0.083, 11.177]], "sites_fractional": [["O", 0.0874, 0.2044, 0.6422], ["O", 0.3152, 0.7484, 0.1657], ["O", 0.5139, 0.2548, 0.6506], ["Al", 0.5778, 0.1167, 0.6273], ["O", 0.2227, 0.2277, 0.8397], ["Ta", 0.9455, 0.2956, 0.1279], ["Al", 0.8725, 0.9094, 0.7634], ["O", 0.9554, 0.7236, 0.5304], ["Ta", 0.2239, 0.2233, 0.2558], ["O", 0.5174, 0.4508, 0.7347], ["O", 0.6168, 0.069, 0.0759], ["O", 0.389, 0.83, 0.5857], ["O", 0.7641, 0.6838, 0.444], ["O", 0.4231, 0.9125, 0.3438], ["O", 0.3957, 0.5146, 0.1031], ["Ta", 0.6132, 0.5849, 0.4448], ["Al", 0.465, 0.1148, 0.1059], ["Ta", 0.5952, 0.9826, 0.3633], ["O", 0.9374, 0.9639, 0.6313], ["Ta", 0.9025, 0.8035, 0.0898], ["O", 0.2241, 0.5733, 0.7383], ["Al", 0.4372, 0.9898, 0.8689], ["Al", 0.3359, 0.9012, 0.213], ["Al", 0.3963, 0.7925, 0.4366], ["O", 0.0097, 0.0897, 0.8907], ["O", 0.9317, 0.8186, 0.8819], ["O", 0.8988, 0.2564, 0.7316], ["O", 0.4645, 0.6788, 0.7277], ["Al", 0.3907, 0.9755, 0.6327], ["O", 0.4371, 0.9514, 0.1069], ["O", 0.2923, 0.3535, 0.5983], ["O", 0.0532, 0.751, 0.3433], ["Al", 0.0424, 0.5649, 0.0761], ["O", 0.6964, 0.5001, 0.3218], ["O", 0.3957, 0.1121, 0.9623], ["O", 0.6666, 0.6015, 0.6097], ["Ta", 0.8606, 0.6648, 0.8405], ["O", 0.5399, 0.2615, 0.1307], ["Al", 0.7782, 0.1623, 0.7637], ["O", 0.7317, 0.1064, 0.6229], ["O", 0.1447, 0.565, 0.2185], ["Al", 0.0971, 0.4633, 0.367], ["O", 0.6862, 0.6143, 0.8536], ["O", 0.5086, 0.6948, 0.3993], ["O", 0.1746, 0.7734, 0.6529], ["Ta", 0.8372, 0.4155, 0.3489], ["Al", 0.2502, 0.459, 0.1398], ["Al", 0.5823, 0.5881, 0.7403], ["Al", 0.3972, 0.6682, 0.0579], ["O", 0.0515, 0.7226, 0.102], ["O", 0.7349, 0.945, 0.4423], ["O", 0.5494, 0.896, 0.9088], ["Ta", 0.8753, 0.0267, 0.4944], ["O", 0.4465, 0.3373, 0.9229], ["Al", 0.4468, 0.3838, 0.6048], ["Al", 0.2271, 0.2029, 0.5701], ["O", 0.9713, 0.9838, 0.3616], ["O", 0.8345, 0.165, 0.072], ["O", 0.9131, 0.1795, 0.4771], ["O", 0.624, 0.8762, 0.2348], ["O", 0.1663, 0.5637, 0.4966], ["O", 0.0018, 0.3465, 0.2889], ["O", 0.0213, 0.297, 0.9798], ["O", 0.7964, 0.7814, 0.716], ["Al", 0.9567, 0.2897, 0.5787], ["Al", 0.6857, 0.192, 0.1569], ["O", 0.171, 0.4987, 0.0053], ["O", 0.9288, 0.4596, 0.1138], ["O", 0.8259, 0.377, 0.5038], ["O", 0.2067, 0.1923, 0.4136], ["O", 0.4976, 0.0387, 0.7345], ["Ta", 0.0593, 0.2267, 0.8163], ["O", 0.3295, 0.9026, 0.796], ["Al", 0.1304, 0.5178, 0.855], ["O", 0.3243, 0.6976, 0.922], ["Ta", 0.1258, 0.7207, 0.5051], ["O", 0.9721, 0.9609, 0.0994], ["O", 0.6386, 0.1211, 0.2971], ["Ta", 0.3171, 0.7375, 0.7593], ["O", 0.2919, 0.0791, 0.6071], ["O", 0.0648, 0.3884, 0.5152], ["O", 0.0798, 0.1546, 0.1904], ["O", 0.2728, 0.3047, 0.091], ["Al", 0.3222, 0.246, 0.9499], ["O", 0.2317, 0.3904, 0.2916], ["O", 0.0885, 0.4035, 0.7605], ["Al", 0.5031, 0.3959, 0.0626], ["O", 0.6313, 0.4717, 0.0437], ["Al", 0.9056, 0.7016, 0.3706], ["O", 0.7744, 0.9106, 0.0336], ["O", 0.6685, 0.2387, 0.8364], ["O", 0.5072, 0.4656, 0.4896], ["O", 0.7867, 0.3006, 0.2259], ["O", 0.8074, 0.672, 0.0237], ["Al", 0.8838, 0.0409, 0.9837], ["Al", 0.1662, 0.7351, 0.2317], ["Al", 0.814, 0.6765, 0.5965], ["Al", 0.1675, 0.4535, 0.6242], ["O", 0.2549, 0.7526, 0.3919], ["Al", 0.0542, 0.0018, 0.2284], ["O", 0.9459, 0.5466, 0.3595], ["O", 0.8836, 0.5804, 0.7016], ["O", 0.5519, 0.714, 0.0573], ["O", 0.8531, 0.7723, 0.2398], ["O", 0.8071, 0.0291, 0.8404], ["Ta", 0.6049, 0.8979, 0.0633], ["Al", 0.5485, 0.315, 0.8009], ["O", 0.3514, 0.1268, 0.2204], ["O", 0.5156, 0.0308, 0.5126], ["Al", 0.6614, 0.6111, 0.0134], ["O", 0.1811, 0.9149, 0.223], ["O", 0.9987, 0.5901, 0.9107]]}, "run_times": ["r²SCAN and HSE06 on the channel's crystal in our DFT code (4 atoms): 11 s on 16 vCPUs (Intel Xeon).", "melt and quench of the insulator on the channel with PET-MAD, 10 runs (289 atoms): 720 to 1,688 s each on 16 vCPUs (AMD EPYC, Intel Xeon).", "r²SCAN relaxation of the stack in our DFT code, 10 runs (379 atoms): 298 to 665 s each on 16 vCPUs (AMD EPYC, Intel Xeon).", "melt, quench and vibrations of the glass with PET-MAD, on its energy's gradient, 6 runs (112 atoms): 3,404 to 3,529 s each on 4 vCPUs (AMD EPYC).", "r²SCAN relaxation of the glass in our DFT code, 6 runs (112 atoms): 133 to 341 s each on 16 vCPUs (AMD EPYC, Intel Xeon).", "levels of the glass in our DFT code, once with HSE06 and twice with dielectric-dependent PBE0, 6 runs (112 atoms): 190 to 817 s each on 16 vCPUs (AMD EPYC, Intel Xeon)."]}